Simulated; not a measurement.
{"formula": "NiMoO4", "space_group": "P2/c", "property": "barrier to an ion's migration", "of": {"ion": "Ni", "charge": 2, "mechanism": "vacancy", "path": "the easiest"}, "method": {"name": "HSE06 in a supercell, on paths from nudged elastic bands in the learned potential PET-OMat", "program": "The DFT code, with UPET 0.3.1 and ASE 3.30 for the paths", "known_error": "In our tests on 21 barriers of charged defects in insulators, nearly all of them vacancies, HSE06 missed the measured one by 0.16 eV on average and was too low in 17, where r²SCAN missed by 0.13 eV; none of those tests was on a magnet."}, "notes": ["The barrier is the least energy, above the lowest form of one isolated vacancy, at which the hops that were found join into an endless path. The energy to make the vacancy, its binding to other defects, and zero-point motion are left out.", "The potential's own figures and the size corrections come from structures that the learned potential PET-OMat relaxed and DFT didn't. The potential was trained on PBE, and has no notion of charge.", "Each energy has its own size correction, for the strain between the defect and its periodic copies, which the potential finds in a cell of 288 atoms. By a sum over point charges, the charge's interaction with its copies makes the barrier too high by about 0.5 eV divided by the static permittivity, which wasn't calculated.", "HSE06 samples the supercell's whole zone with one special k-point.", "The search follows a limited number of forms and hops, and can miss a lower path.", "Fixed settings of the search for hops, unless a run says otherwise: BFGS relaxes the defect's forms to 0.015 eV/Å or for 150 steps, whichever comes first. Each hop is first relaxed halfway along, in up to 5 of the roomiest ways past the atoms in between. Only hops that may bear on a barrier, and a few more, get a band, by one of those ways. Another way gets one only if its middle lies below that band's top, so a lower way can be missed. A band starts with 5 to 9 images between its ends, and has springs of 1 eV/Å² and the improved tangent. FIRE moves it to 0.3 eV/Å or for 25 steps, and then, with its top image climbing and looser limits for the others, to 0.04 eV/Å or for 80 steps. A band that passes a resting place is split there. A top image that hasn't settled is then moved on its own, by BFGS. A hop is given up if its ends relax to other places, if over 0.12 eV/Å is left on its top image, or if an atom jumps over 2.2 Å between images. In a larger cell BFGS relaxes each form and saddle to 0.01 eV/Å or for 110 steps, with a saddle kept from moving along its band. Any band still running 120 minutes into the search is stopped, and so is any relaxation at 180 minutes.", "Fixed settings of DFT's correction of a hop: it takes up to 10 quasi-Newton steps, which start from the potential's force constants and move no atom over 0.2 Å. They end once the next is predicted to change the energy by under 0.02 eV, or 0.06 after the last that is allowed, and that change is added. A saddle whose first forces reach 0.15 eV/Å (rms) is also tested by a step off it, if any step is left. HSE06 takes its own such steps after the semilocal functional's, from that one's geometry and force constants wherever it has settled the cell.", "The remaining notes are on the crystal's structure and ground state.", "In our tests on oxides of divalent Mn or Ni, the gap in r²SCAN with a U was mostly too narrow, by up to 1.8 eV.", "r²SCAN+U can choose the wrong magnetic order, or give one to a crystal that really has none."], "structure": {"cell": {"a": 4.603, "b": 5.687, "c": 4.871, "beta": 90.77}, "sites": [["Ni", "2e", 0, 0.1611, 0.25], ["Mo", "2f", 0.5, 0.6862, 0.25], ["O", "4g", 0.2425, 0.122, 0.9056], ["O", "4g", 0.2798, 0.3922, 0.4341]], "relaxed_in": "r²SCAN+U (U = 2.4 eV on Ni and 2.7 eV on Mo)", "starting_structure": "a calculated one from the Materials Project"}, "values": {"barrier_eV": 1.71, "path_crosses_the_crystal": "along c", "hops_calculated_in_DFT": [{"between": "two Ni sites", "length_Å": 3.05, "direction": "in the bc plane", "saddle_above_the_lowest_form_eV": 1.71}], "neighbours_of_the_moving_ion": {"at_the_limiting_saddle": "2 O at 1.78 Å", "nearest_other_atom_there": "O at 2.19 Å", "nearest_O_there_had_they_not_moved": "1.40 Å", "nearest_O_when_it_is_on_its_lattice_site": "6 at 2.04 to 2.09 Å"}, "size_correction_in_the_barrier_eV": -0.12, "by_the_learned_potential_alone": {"barrier_eV": 1.8, "energies_along_the_limiting_hop_without_size_correction_eV": [0.0, 0.56, 1.6, 1.92, 1.67, 0.65, 0.0], "limiting_hop_bows_by_Å": 0.1}}, "ground_state": {"method": "r²SCAN+U", "program": "dft", "energy_above_hull_meV_per_atom": 0, "magnetic_order": "antiferromagnetic"}, "notes_on_the_results": {"notes": ["The supercell has 96 atoms and repeats every 10.8 Å, with the crystal's lattice held. The vacancy is made by removing Ni²⁺, against a uniform background charge, so no polaron goes with it. The lattice is r²SCAN+U's, and HSE06's own could give another barrier. The potential has no notion of charge, so its own energies may be those of another charge.", "For comparison, r²SCAN+U by the DFT code puts the limiting saddle 1.91 eV above the same form of the vacancy, with the same correction for the cell's size, where HSE06 has 1.71.", "The supercell's net moment is 2.0 μB with the vacancy at rest, and 2.0 at the saddle, where the moving Ni has 1.6. Each was started from one pattern of spins, and other states of the spins or orbitals, which weren't searched, could shift the barrier. Hops that differ only in the spins of their two sites count as one, so another of them may be lower.", "On the vacancy as r²SCAN+U had relaxed it, HSE06 found forces of 0.55 eV/Å (rms), and took 1 step, which moved atoms by up to 0.04 Å. On the saddle as r²SCAN+U had relaxed it, HSE06 found forces of 0.55 eV/Å (rms), and took 1 step, which moved atoms by up to 0.05 Å.", "Of 7 candidate hops, the potential has a finished band for 5. With no correction for the cell's size, it has the limiting hop's top at 1.92 eV. The lowest hops that this calculation left to the potential are one of 4.56 Å in the bc plane, with its top at 2.35 eV; one of 4.60 Å along a, at 2.39 eV; one of 4.87 Å along c, at 2.72 eV. Those with no finished band include one of 5.49 Å, whose roughly relaxed middle lies at 4.62 eV.", "For such a defect a potential can be much farther from DFT than for a simple ion in a salt. To the potential this lattice is squeezed, with a mean pressure of 4.7 GPa, which can shift its own values. PET-OMat learned the oxides and fluorides of Mo and Ni with a Hubbard U. PET-OMat takes no spins as input, and learned mostly from parallel ones.", "In the supercell the potential has 1.92 eV for the saddle that limits its own easiest path, and on the same structures, with no atom moved, a second potential, MACE-MPA-0, has 1.91 eV."]}, "run_times": {"this_property": ["PBEsol+U single point (24 atoms, 12 k-points, spin-polarised): 10 s on 4 vCPUs (AMD EPYC).", "HSE06 single point, 7 runs (spin-polarised): from 97 s (24 atoms, 12 k-points) to 34 min (95 atoms, 1 k-point, charged cell) on 16 vCPUs (AMD EPYC), summing to 2.1 h.", "r²SCAN+U single point (24 atoms, 12 k-points, spin-polarised): 12 s on 4 vCPUs (AMD EPYC).", "r²SCAN+U single point, 5 runs (95 atoms, 1 k-point, spin-polarised, charged cell): 21 to 34 s each on 16 vCPUs (AMD EPYC), summing to 2.3 min.", "The learned potential PET-OMat, relaxations and nudged elastic bands for a vacancy's hops, then single points of the smaller cell in MACE-MPA-0 (95 atoms, at least 5 paths, minima and saddles relaxed again with 287 atoms): 12 min on 16 vCPUs (AMD EPYC).", "The learned potential PET-OMat, finite-difference Hessian to precondition DFT's steps, 2 runs (95 atoms): 85 to 94 s each on 4 vCPUs (AMD EPYC).", "HSE06 single point, with its SCF unconverged, 2 runs (95 atoms, 1 k-point, spin-polarised, charged cell): 7.7 to 9.2 min each on 16 vCPUs (AMD EPYC).", "Together these used 42 vCPU-hours."]}}